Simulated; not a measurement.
{"formula": "Mg2SnS4", "space_group": "Pnma", "property": "point defect", "of": {"defect": "interstitial Sn"}, "method": {"name": "HSE06 supercell at one k-point, with the atoms held where r²SCAN left them after a search in PBEsol, and corrected for its size", "program": "VASP 6.6.1, with our DFT code for the band gap and the permittivities, and pydefect 0.10.1 for the correction"}, "notes": ["Charges from +4 to 0 were calculated, in a supercell of 56 atoms whose images lie 9.8 Å apart. There, at one mean-value k-point, away from Γ, VASP relaxed 19 defect structures with PBEsol, and then, with r²SCAN, the best at each charge that the defect held. A relaxation stops, often at its first step in the second functional, once it is predicted to gain under 4 meV more in the first or 8 meV in the second, and that gain is counted. One that runs out of steps may have up to 50 meV left. The size correction (after Kumagai and Oba) uses a static permittivity of 9.5 to 10.8 by axis.", "The remaining notes are on the crystal's structure and ground state.", "The gap in r²SCAN is typically 20 to 30% too narrow, by our tests."], "caution": "Some of these results are doubtful; see the notes after them.", "structure": {"cell": {"a": 13.011, "b": 7.541, "c": 6.242}, "sites": [["Mg", "4a", 0, 0, 0], ["Mg", "4c", 0.2306, 0.25, 0.4987], ["Sn", "4c", 0.41, 0.25, 0.9247], ["S", "4c", 0.0752, 0.25, 0.7511], ["S", "4c", 0.4078, 0.25, 0.3036], ["S", "8d", 0.1683, 0.5041, 0.2428]], "relaxed_in": "r²SCAN", "starting_structure": "a calculated one from the Materials Project"}, "values": {"host_band_gap_eV": 3.24, "stable_charges": [4, 3, 2, 0], "further_charges_may_be_stable": true, "transition_levels": [{"charges": "+4/+3", "above_valence_band_eV": 0.64, "below_conduction_band_eV": 2.6}, {"charges": "+3/+2", "above_valence_band_eV": 0.7, "below_conduction_band_eV": 2.54}, {"charges": "+2/0", "above_valence_band_eV": 2.01, "below_conduction_band_eV": 1.24}]}, "ground_state": {"method": "r²SCAN", "program": "our DFT code", "energy_above_hull_meV_per_atom": 10, "magnetic_order": "none"}, "notes_on_the_results": {"notes": ["VASP then ran HSE06 on five of the defect's structures and on the perfect cell, with the atoms held. Those are the states that were stable in r²SCAN or might become so, and the hybrid hasn't tested any other charge. The valence-band top is the perfect cell's highest level, moved by r²SCAN's step from its k-point to the true top, and the gap of 3.2 eV is HSE06's by our DFT code. These values leave out spin–orbit coupling, which hardly changes the ground state's gap.", "As the Fermi level rises through the gap, the defect's charge goes from +4 to +3, then +2, then 0. (+4/+3) lies 0.64 eV above the valence-band top and 2.60 eV below the conduction-band bottom. (+3/+2) lies 0.70 eV above the valence-band top and 2.54 eV below the conduction-band bottom. (+2/0) lies 2.01 eV above the valence-band top and 1.24 eV below the conduction-band bottom. It takes more than one electron at once (negative U), and there the charge +1 lies 0.14 eV higher. No negative state was found to be stable in the gap.", "Counting from the valence-band top, the study from r²SCAN's energies, in the same gap, has (+4/+3) at 0.61 eV; (+3/+2) at 0.74 eV; (+2/0) at 2.00 eV.", "At a charge of +2, it has 5 S at 2.55 to 2.89 Å and 1 Sn at 3.05 Å. At a charge of +3, with one unpaired electron and 77% of the atoms' spin on one Sn and two S, it has 4 S at 2.52 to 2.62 Å, and one Mg atom has moved 2.0 Å away from it. At a charge of 0, it has 6 S at 2.61 to 2.84 Å and 1 Sn at 3.14 Å, and one Sn atom has moved 1.1 Å away from it. At a charge of +4, it has 4 S at 2.38 to 2.45 Å, and one Mg atom has moved 2.0 Å away from it.", "No run was made at a negative charge, since the search stops where PBEsol shows no level of the defect's own for more electrons, so such a state isn't ruled out.", "Each charge's spin was chosen at a k-point that splits degenerate levels, and in PBEsol unless another came close there, so a higher one may be the true one. Only its likeliest places were calculated, so a lower one may have been missed. At a charge of +3 and +4 it has pushed one Mg so far that it may have taken that atom's site, and left that atom as the interstitial. The two may then cost less apart. Only the nearest neighbours are listed, so longer bonds may be left out.", "The charge +3 is stable by only 0.03 eV, which is within this method's error, so it may not be stable at all. HSE06 often makes so wide a gap too narrow, by a few tenths of an eV or, in the widest, by over 2 eV, so levels may lie further from one edge or both than is given, and one just inside the true gap may be missed."], "on_the_method": {"known_error": "This sort of defect wasn't checked systematically, but donors' levels deeper than 0.1 eV were 0.3 eV from measured ones on average, and anion vacancies' 0.5 eV."}}, "run_times": {"this_property": ["Our DFT code, r²SCAN single point (28 atoms, 18 k-points): 11 s on 4 vCPUs (AMD EPYC).", "Our DFT code, HSE06 single point (28 atoms, 18 k-points): 98 s on 32 vCPUs (Intel Xeon).", "Our DFT code, r²SCAN single point with band energies (28 atoms, 32 k-points, bands at 4 k-points): 16 s on 4 vCPUs (AMD EPYC).", "Our DFT code, r²SCAN DFPT Γ-point phonons, permittivity and Born charges with their ground state (28 atoms, 24 k-points, further k-points of its own for the field's response): 2.8 min on 16 vCPUs (AMD EPYC).", "pydefect, finite-size charge corrections, 22 runs: 2 to 3 s each on 4 vCPUs, summing to 47 s.", "Its runs, timed or not, include those on the perfect crystal, and the semilocal search for the defect's structures."]}}